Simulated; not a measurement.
{"material": "amorphous Zr₀.₈Sc₀.₂O₁.₉ on Ge", "family": "amorphous insulators on silicon, germanium and other cubic channels", "design": {"channel": "Ge", "host": "Zr", "guest": "Sc", "share": 0.2, "nitrogen": 0}, "what": "one periodic stack of amorphous Zr₀.₈Sc₀.₂O₁.₉ and Ge(001), with two interfaces", "formula": "Sc8Zr32Ge88O92", "method": "A stack is periodic, with two abrupt interfaces on Ge(001), and has no native oxide, interlayer, hydrogen or fixed charge. The insulator has just enough extra anions to take the electrons of the faces' cut bonds. The insulator was melted and quenched between the faces by the learned potential PET-MAD, with every mass set to 25 u, under restraints that keep the channel whole, its back bonds free of anions, the anions apart and the film unpolarised. Then r²SCAN relaxed it for up to about eight steps at one k-point, with the channel's inner planes held, and lined up the two sides by the potentials at their atoms. The insulator's edges are medians over 6 cells of the glass alone, which PET-MAD quenched and r²SCAN relaxed. They are from PBE0 with 1/ε∞ of exact exchange, in one snapshot of PET-MAD's zero-point and 300 K vibrations. The channel's edges are HSE06's at r²SCAN's lattice, with the valence edge raised as spin–orbit coupling raises r²SCAN's. The code is our DFT code, but for the channel's lattice and spin–orbit shift and the glass's ε∞, which are VASP's.", "check_against_measurements": {"summary": "This method failed its check, against internal photoemission from one group on 12 channels and photoemission from seven groups on silicon. Between channels, a change in the insulator's conduction edge over the channel's valence edge was 0.68 eV off (root mean square), where 0.5 was allowed and predicting no change gives 0.70. A change of insulator was 0.69 eV off for electrons, against 0.64, and 0.87 for holes, against 0.92. Without silica, both were about twice as far off as predicting no change. Against internal photoemission, the conduction edges of insulators other than silica lay 0.5 eV too low on silicon, on average, and 0.5 eV too high on germanium. Barriers for holes were 0.7 eV too high on average, and Al₂O₃'s and HfO₂'s on silicon 0.9 to 2.3 eV too high. Nine of the alloy channels weren't compared, SiGe among them. The channel's gap, which the barrier for electrons subtracts, is unchecked, as are the density, the permittivity and the bonds.", "properties": {}}, "caveats": ["The potential feels no long-range field, and it sets where the ions near the interface end up, and so the interface's dipole. Melting eight pairs again in r²SCAN moved their mean barriers by up to 0.7 eV, and the standard errors leave that out.", "A stack has a gap if r²SCAN gives it over 0.3 eV at its one k-point. The others are averaged in, and the mean is unsound if they are the majority.", "By our own rule, a cell is partly crystallised if its cations' strongest Bragg peak is over half a perfect crystal's. Glassy ones have 0.15 to 0.4 of it, and some lie between.", "The hybrid's gaps of these glasses can miss those of real films by about 2 eV either way. Silica's is 9.9 eV against a measured 8.9 (Afanas'ev and Stesmans, 2000)."], "this_stack": {"electron_barrier_ev": 1.998, "hole_barrier_ev": 3.11, "r2scan_gap_at_one_k_point_ev": 0.734}, "mean_of_all_stacks": {"electron_barrier_ev": 2.372, "hole_barrier_ev": 2.735, "percent_with_a_gap": 100.0}, "partly_crystallised": false, "strongest_bragg_peak_of_the_cations": 0.325, "mean_atom_of_the_channel_faces": {"bonds_to_insulator_anions": 2.062, "bonds_to_insulator_cations": 0.0, "bonds_along_the_face": 0.0, "share_with_under_four_bonds": 0.0}, "largest_force_left_ev_angstrom": 0.074, "quench_ps": 14.1, "structure_from_learned_potential": {"lattice_angstrom": [[11.361, 0.0, 0.0], [0.0, 11.361, 0.0], [0.0, 0.0, 30.091]], "sites_fractional": [["Ge", 0.0181, 0.0509, 0.4948], ["Ge", 0.2461, 0.2429, 0.4672], ["Ge", 0.9634, 0.4861, 0.4828], ["Ge", 0.2555, 0.7755, 0.4581], ["Ge", 0.4864, 0.978, 0.4693], ["Ge", 0.7567, 0.2715, 0.4759], ["Ge", 0.5307, 0.535, 0.4763], ["Ge", 0.7627, 0.7363, 0.4756], ["Ge", 0.1137, 0.3816, 0.4306], ["Ge", 0.3763, 0.1209, 0.4223], ["Ge", 0.1047, 0.8999, 0.4251], ["Ge", 0.3802, 0.6243, 0.4249], ["Ge", 0.6229, 0.3827, 0.4271], ["Ge", 0.8784, 0.1262, 0.4323], ["Ge", 0.6379, 0.869, 0.4279], ["Ge", 0.8761, 0.6173, 0.4244], ["Ge", 0.9989, 0.2509, 0.3807], ["Ge", 0.2471, 0.9985, 0.3763], ["Ge", 0.002, 0.7508, 0.379], ["Ge", 0.2475, 0.4979, 0.3805], ["Ge", 0.5019, 0.2522, 0.3792], ["Ge", 0.7549, 0.002, 0.3812], ["Ge", 0.5058, 0.7513, 0.3785], ["Ge", 0.7492, 0.4986, 0.3774], ["Ge", 0.125, 0.125, 0.3304], ["Ge", 0.375, 0.375, 0.3304], ["Ge", 0.125, 0.625, 0.3304], ["Ge", 0.375, 0.875, 0.3304], ["Ge", 0.625, 0.125, 0.3304], ["Ge", 0.875, 0.375, 0.3304], ["Ge", 0.625, 0.625, 0.3304], ["Ge", 0.875, 0.875, 0.3304], ["Ge", 0.0, 0.0, 0.2832], ["Ge", 0.25, 0.25, 0.2832], ["Ge", 0.0, 0.5, 0.2832], ["Ge", 0.25, 0.75, 0.2832], ["Ge", 0.5, 0.0, 0.2832], ["Ge", 0.75, 0.25, 0.2832], ["Ge", 0.5, 0.5, 0.2832], ["Ge", 0.75, 0.75, 0.2832], ["Ge", 0.125, 0.375, 0.236], ["Ge", 0.375, 0.125, 0.236], ["Ge", 0.125, 0.875, 0.236], ["Ge", 0.375, 0.625, 0.236], ["Ge", 0.625, 0.375, 0.236], ["Ge", 0.875, 0.125, 0.236], ["Ge", 0.625, 0.875, 0.236], ["Ge", 0.875, 0.625, 0.236], ["Ge", 0.0, 0.25, 0.1888], ["Ge", 0.25, 0.0, 0.1888], ["Ge", 0.0, 0.75, 0.1888], ["Ge", 0.25, 0.5, 0.1888], ["Ge", 0.5, 0.25, 0.1888], ["Ge", 0.75, 0.0, 0.1888], ["Ge", 0.5, 0.75, 0.1888], ["Ge", 0.75, 0.5, 0.1888], ["Ge", 0.125, 0.125, 0.1416], ["Ge", 0.375, 0.375, 0.1416], ["Ge", 0.125, 0.625, 0.1416], ["Ge", 0.375, 0.875, 0.1416], ["Ge", 0.625, 0.125, 0.1416], ["Ge", 0.875, 0.375, 0.1416], ["Ge", 0.625, 0.625, 0.1416], ["Ge", 0.875, 0.875, 0.1416], ["Ge", 0.006, 0.9919, 0.0949], ["Ge", 0.2517, 0.2532, 0.095], ["Ge", 0.9992, 0.5019, 0.0911], ["Ge", 0.2503, 0.7517, 0.0895], ["Ge", 0.5018, 0.9981, 0.094], ["Ge", 0.7529, 0.2528, 0.0928], ["Ge", 0.5004, 0.5054, 0.0907], ["Ge", 0.7542, 0.7496, 0.0933], ["Ge", 0.1365, 0.3823, 0.0458], ["Ge", 0.3762, 0.126, 0.0496], ["Ge", 0.1235, 0.877, 0.0402], ["Ge", 0.3837, 0.6389, 0.0391], ["Ge", 0.6342, 0.384, 0.0435], ["Ge", 0.8863, 0.1217, 0.0521], ["Ge", 0.6362, 0.8823, 0.0479], ["Ge", 0.8795, 0.6333, 0.0415], ["Ge", 0.0343, 0.2224, 0.0084], ["Ge", 0.2427, 0.0253, 0.9982], ["Ge", 0.0178, 0.7354, 0.9871], ["Ge", 0.27, 0.4935, 0.9932], ["Ge", 0.4891, 0.2636, 0.0037], ["Ge", 0.7633, 0.0074, 0.0025], ["Ge", 0.5324, 0.7642, 0.9922], ["Ge", 0.7288, 0.5398, 0.9931], ["O", 0.8057, 0.3411, 0.7055], ["O", 0.5042, 0.2333, 0.9466], ["Sc", 0.421, 0.3731, 0.9147], ["O", 0.9701, 0.8226, 0.8418], ["Zr", 0.5734, 0.0986, 0.5792], ["Zr", 0.1404, 0.4065, 0.8623], ["O", 0.5723, 0.6079, 0.8246], ["O", 0.185, 0.8416, 0.7939], ["O", 0.9495, 0.772, 0.7516], ["O", 0.1663, 0.1268, 0.4969], ["Zr", 0.1423, 0.4667, 0.7341], ["Zr", 0.5653, 0.6786, 0.8886], ["O", 0.3674, 0.9305, 0.7072], ["Zr", 0.3893, 0.9065, 0.897], ["Zr", 0.8796, 0.8906, 0.7901], ["O", 0.9289, 0.2548, 0.7891], ["Zr", 0.1804, 0.0888, 0.571], ["O", 0.7836, 0.0539, 0.7949], ["O", 0.9849, 0.019, 0.8865], ["Zr", 0.2153, 0.6658, 0.9097], ["O", 0.9737, 0.7366, 0.9284], ["O", 0.9057, 0.3693, 0.6094], ["Zr", 0.837, 0.2162, 0.5741], ["O", 0.1087, 0.406, 0.7973], ["Zr", 0.7577, 0.0338, 0.6505], ["O", 0.6771, 0.0985, 0.9699], ["O", 0.3837, 0.7074, 0.9036], ["O", 0.5353, 0.0185, 0.5219], ["O", 0.3135, 0.4497, 0.7186], ["Zr", 0.5098, 0.0323, 0.7116], ["Zr", 0.3404, 0.3742, 0.5681], ["O", 0.3878, 0.3809, 0.9863], ["O", 0.1963, 0.7878, 0.5902], ["O", 0.0098, 0.2767, 0.8717], ["O", 0.461, 0.359, 0.797], ["O", 0.503, 0.0478, 0.8717], ["O", 0.2834, 0.0407, 0.8523], ["Zr", 0.7127, 0.5115, 0.6996], ["Sc", 0.0793, 0.6944, 0.8037], ["O", 0.5306, 0.8363, 0.9391], ["O", 0.2224, 0.2524, 0.5838], ["O", 0.743, 0.0019, 0.8736], ["Sc", 0.6296, 0.1417, 0.909], ["O", 0.7311, 0.5447, 0.7659], ["Zr", 0.3971, 0.1852, 0.8311], ["O", 0.8757, 0.7854, 0.5108], ["O", 0.4501, 0.4688, 0.6199], ["O", 0.5465, 0.4228, 0.7055], ["O", 0.1393, 0.1335, 0.9788], ["O", 0.6827, 0.2224, 0.6217], ["O", 0.4095, 0.697, 0.752], ["O", 0.6188, 0.64, 0.9702], ["O", 0.2406, 0.5161, 0.5821], ["O", 0.6986, 0.2248, 0.5281], ["O", 0.0046, 0.6775, 0.6066], ["Zr", 0.0369, 0.9777, 0.6786], ["Zr", 0.6104, 0.9705, 0.8195], ["Sc", 0.4309, 0.5785, 0.6998], ["O", 0.0952, 0.3024, 0.7075], ["O", 0.2674, 0.4919, 0.9317], ["O", 0.8711, 0.91, 0.6702], ["Zr", 0.9853, 0.6712, 0.6968], ["O", 0.7476, 0.0449, 0.5813], ["Sc", 0.7823, 0.1952, 0.7515], ["O", 0.1742, 0.594, 0.8515], ["O", 0.9007, 0.1458, 0.6337], ["O", 0.8465, 0.912, 0.9689], ["O", 0.3748, 0.8667, 0.4858], ["O", 0.6706, 0.4694, 0.6316], ["O", 0.1523, 0.6437, 0.7465], ["Zr", 0.5863, 0.7178, 0.77], ["O", 0.6, 0.6537, 0.7059], ["O", 0.4701, 0.2472, 0.5898], ["Zr", 0.9445, 0.2864, 0.6713], ["O", 0.5722, 0.0088, 0.6401], ["O", 0.4684, 0.203, 0.6908], ["O", 0.3303, 0.9968, 0.5708], ["O", 0.5353, 0.2736, 0.8672], ["O", 0.4968, 0.4867, 0.5319], ["Sc", 0.4053, 0.31, 0.7389], ["O", 0.8019, 0.5058, 0.9425], ["Zr", 0.8679, 0.4436, 0.7914], ["O", 0.3114, 0.6817, 0.6717], ["Zr", 0.3362, 0.8269, 0.5552], ["O", 0.3303, 0.3289, 0.5034], ["O", 0.7155, 0.3231, 0.7929], ["O", 0.2044, 0.7316, 0.5113], ["Zr", 0.8935, 0.136, 0.8485], ["O", 0.094, 0.5403, 0.6702], ["O", 0.8614, 0.3724, 0.5024], ["Sc", 0.8599, 0.889, 0.905], ["O", 0.7289, 0.8172, 0.8022], ["O", 0.8419, 0.6044, 0.6648], ["O", 0.5181, 0.8302, 0.8472], ["O", 0.7441, 0.7277, 0.8912], ["O", 0.535, 0.4966, 0.8948], ["O", 0.7817, 0.2285, 0.8899], ["Zr", 0.2662, 0.8023, 0.7283], ["O", 0.2077, 0.8416, 0.8919], ["Zr", 0.601, 0.419, 0.8312], ["Zr", 0.877, 0.5525, 0.5976], ["O", 0.1151, 0.0412, 0.6277], ["O", 0.9729, 0.1495, 0.5409], ["O", 0.9432, 0.1322, 0.7142], ["O", 0.9403, 0.592, 0.8232], ["O", 0.3275, 0.978, 0.9528], ["O", 0.0189, 0.0438, 0.803], ["O", 0.1521, 0.6555, 0.9751], ["O", 0.1446, 0.0264, 0.7279], ["O", 0.0139, 0.4883, 0.9034], ["Zr", 0.1912, 0.6354, 0.6244], ["O", 0.0706, 0.9428, 0.5337], ["O", 0.2748, 0.2126, 0.7757], ["O", 0.1098, 0.807, 0.6844], ["O", 0.737, 0.6235, 0.5739], ["O", 0.4651, 0.7249, 0.5792], ["O", 0.9806, 0.5635, 0.5335], ["Zr", 0.5524, 0.3274, 0.6446], ["O", 0.9575, 0.5151, 0.737], ["O", 0.943, 0.2891, 0.9693], ["O", 0.6359, 0.6448, 0.4949], ["O", 0.507, 0.1032, 0.7834], ["O", 0.6896, 0.0888, 0.7093], ["O", 0.2934, 0.312, 0.8702], ["Sc", 0.0365, 0.7603, 0.5433], ["Zr", 0.8875, 0.357, 0.9145], ["Zr", 0.8791, 0.614, 0.8849], ["O", 0.7914, 0.4607, 0.8581], ["Zr", 0.1315, 0.9512, 0.8465], ["O", 0.5691, 0.8968, 0.756], ["Zr", 0.0955, 0.1704, 0.7586], ["Zr", 0.5678, 0.5811, 0.583]]}, "structure_after_r2scan": {"lattice_angstrom": [[11.361, 0.0, 0.0], [0.0, 11.361, 0.0], [0.0, 0.0, 30.091]], "sites_fractional": [["Ge", 0.0022, 0.0422, 0.4933], ["Ge", 0.2284, 0.2365, 0.4696], ["Ge", 0.9626, 0.4919, 0.4774], ["Ge", 0.2508, 0.7717, 0.4576], ["Ge", 0.4723, 0.9777, 0.4702], ["Ge", 0.7587, 0.278, 0.4713], ["Ge", 0.532, 0.5363, 0.4732], ["Ge", 0.7552, 0.7393, 0.4721], ["Ge", 0.1126, 0.3812, 0.4294], ["Ge", 0.3668, 0.1223, 0.424], ["Ge", 0.103, 0.8986, 0.4251], ["Ge", 0.3781, 0.6252, 0.4246], ["Ge", 0.6216, 0.3844, 0.4247], ["Ge", 0.8738, 0.1282, 0.4306], ["Ge", 0.63, 0.8764, 0.4287], ["Ge", 0.8736, 0.6244, 0.4217], ["Ge", 0.9983, 0.2502, 0.3796], ["Ge", 0.2451, 0.9972, 0.3759], ["Ge", 0.0033, 0.7524, 0.3773], ["Ge", 0.2482, 0.4971, 0.3795], ["Ge", 0.4983, 0.2501, 0.3789], ["Ge", 0.7518, 0.0018, 0.38], ["Ge", 0.5049, 0.7523, 0.3783], ["Ge", 0.7496, 0.4994, 0.3758], ["Ge", 0.125, 0.125, 0.3304], ["Ge", 0.375, 0.375, 0.3304], ["Ge", 0.125, 0.625, 0.3304], ["Ge", 0.375, 0.875, 0.3304], ["Ge", 0.625, 0.125, 0.3304], ["Ge", 0.875, 0.375, 0.3304], ["Ge", 0.625, 0.625, 0.3304], ["Ge", 0.875, 0.875, 0.3304], ["Ge", 0.0, 0.0, 0.2832], ["Ge", 0.25, 0.25, 0.2832], ["Ge", 0.0, 0.5, 0.2832], ["Ge", 0.25, 0.75, 0.2832], ["Ge", 0.5, 0.0, 0.2832], ["Ge", 0.75, 0.25, 0.2832], ["Ge", 0.5, 0.5, 0.2832], ["Ge", 0.75, 0.75, 0.2832], ["Ge", 0.125, 0.375, 0.236], ["Ge", 0.375, 0.125, 0.236], ["Ge", 0.125, 0.875, 0.236], ["Ge", 0.375, 0.625, 0.236], ["Ge", 0.625, 0.375, 0.236], ["Ge", 0.875, 0.125, 0.236], ["Ge", 0.625, 0.875, 0.236], ["Ge", 0.875, 0.625, 0.236], ["Ge", 0.0, 0.25, 0.1888], ["Ge", 0.25, 0.0, 0.1888], ["Ge", 0.0, 0.75, 0.1888], ["Ge", 0.25, 0.5, 0.1888], ["Ge", 0.5, 0.25, 0.1888], ["Ge", 0.75, 0.0, 0.1888], ["Ge", 0.5, 0.75, 0.1888], ["Ge", 0.75, 0.5, 0.1888], ["Ge", 0.125, 0.125, 0.1416], ["Ge", 0.375, 0.375, 0.1416], ["Ge", 0.125, 0.625, 0.1416], ["Ge", 0.375, 0.875, 0.1416], ["Ge", 0.625, 0.125, 0.1416], ["Ge", 0.875, 0.375, 0.1416], ["Ge", 0.625, 0.625, 0.1416], ["Ge", 0.875, 0.875, 0.1416], ["Ge", 0.0028, 0.9928, 0.0954], ["Ge", 0.2503, 0.2527, 0.0957], ["Ge", 0.9969, 0.5016, 0.0922], ["Ge", 0.2461, 0.752, 0.0903], ["Ge", 0.5001, 0.9976, 0.0951], ["Ge", 0.7517, 0.2523, 0.0938], ["Ge", 0.4978, 0.5053, 0.0914], ["Ge", 0.7517, 0.7495, 0.0945], ["Ge", 0.1287, 0.3774, 0.047], ["Ge", 0.3707, 0.1207, 0.0504], ["Ge", 0.1146, 0.8731, 0.0408], ["Ge", 0.3743, 0.6349, 0.04], ["Ge", 0.628, 0.3783, 0.0448], ["Ge", 0.8783, 0.1181, 0.0519], ["Ge", 0.628, 0.8758, 0.0489], ["Ge", 0.8707, 0.6289, 0.0432], ["Ge", 0.0289, 0.2176, 0.0096], ["Ge", 0.2341, 0.0201, 0.0006], ["Ge", 0.0031, 0.7312, 0.9894], ["Ge", 0.2631, 0.4858, 0.9966], ["Ge", 0.4805, 0.2603, 0.0067], ["Ge", 0.7538, 0.9989, 0.0043], ["Ge", 0.5221, 0.7539, 0.9943], ["Ge", 0.7191, 0.533, 0.9967], ["O", 0.7735, 0.3096, 0.7033], ["O", 0.4925, 0.2274, 0.9497], ["Sc", 0.4022, 0.3604, 0.9165], ["O", 0.9445, 0.8023, 0.8464], ["Zr", 0.5065, 0.0683, 0.5865], ["Zr", 0.1157, 0.396, 0.862], ["O", 0.5582, 0.5922, 0.8268], ["O", 0.1512, 0.825, 0.7968], ["O", 0.9152, 0.7597, 0.752], ["O", 0.1445, 0.1253, 0.5005], ["Zr", 0.1018, 0.4489, 0.7325], ["Zr", 0.5458, 0.6611, 0.8908], ["O", 0.3355, 0.9136, 0.7111], ["Zr", 0.3672, 0.8905, 0.8992], ["Zr", 0.8522, 0.8702, 0.7945], ["O", 0.9166, 0.231, 0.7843], ["Zr", 0.1602, 0.0597, 0.5727], ["O", 0.7609, 0.0319, 0.7942], ["O", 0.955, 0.0106, 0.8856], ["Zr", 0.1956, 0.6519, 0.9129], ["O", 0.9539, 0.7255, 0.9314], ["O", 0.872, 0.3411, 0.6087], ["Zr", 0.7901, 0.1752, 0.5728], ["O", 0.0709, 0.4064, 0.7978], ["Zr", 0.7141, 0.9997, 0.6506], ["O", 0.6574, 0.0819, 0.9726], ["O", 0.3645, 0.6932, 0.9053], ["O", 0.5101, 0.0326, 0.5221], ["O", 0.2764, 0.437, 0.7245], ["Zr", 0.476, 0.016, 0.7146], ["Zr", 0.2854, 0.3501, 0.5753], ["O", 0.3803, 0.3767, 0.9886], ["O", 0.1756, 0.7726, 0.5898], ["O", 0.9742, 0.2745, 0.8667], ["O", 0.4458, 0.3403, 0.7984], ["O", 0.4784, 0.0317, 0.8743], ["O", 0.2578, 0.0247, 0.854], ["Zr", 0.6801, 0.4836, 0.7043], ["Sc", 0.0557, 0.672, 0.8065], ["O", 0.5132, 0.8204, 0.9405], ["O", 0.168, 0.2277, 0.589], ["O", 0.7166, 0.9909, 0.8741], ["Sc", 0.6074, 0.1272, 0.9123], ["O", 0.6944, 0.4635, 0.7729], ["Zr", 0.3726, 0.1687, 0.8345], ["O", 0.8612, 0.7802, 0.512], ["O", 0.417, 0.4391, 0.6142], ["O", 0.5062, 0.4055, 0.7075], ["O", 0.1348, 0.1303, 0.9801], ["O", 0.629, 0.1957, 0.6195], ["O", 0.3664, 0.6909, 0.758], ["O", 0.6058, 0.6277, 0.9733], ["O", 0.1975, 0.4989, 0.5907], ["O", 0.6945, 0.2336, 0.5219], ["O", 0.9749, 0.665, 0.6055], ["Zr", 0.9935, 0.9527, 0.6765], ["Zr", 0.5867, 0.9605, 0.8219], ["Sc", 0.3942, 0.5691, 0.7097], ["O", 0.0599, 0.2822, 0.7069], ["O", 0.2534, 0.483, 0.9356], ["O", 0.8315, 0.8771, 0.6691], ["Zr", 0.9405, 0.6531, 0.6986], ["O", 0.6938, 0.0187, 0.5824], ["Sc", 0.7588, 0.171, 0.7511], ["O", 0.154, 0.5798, 0.8539], ["O", 0.8566, 0.1114, 0.6353], ["O", 0.8376, 0.9036, 0.9707], ["O", 0.3663, 0.8616, 0.4882], ["O", 0.6278, 0.4478, 0.6378], ["O", 0.1123, 0.6287, 0.7466], ["Zr", 0.5363, 0.7163, 0.7782], ["O", 0.5731, 0.6279, 0.7203], ["O", 0.4101, 0.216, 0.5972], ["Zr", 0.911, 0.2577, 0.6683], ["O", 0.529, 0.9754, 0.6464], ["O", 0.4314, 0.1857, 0.6944], ["O", 0.3229, 0.9775, 0.5761], ["O", 0.5102, 0.2563, 0.8697], ["O", 0.4965, 0.4811, 0.5269], ["Sc", 0.3735, 0.2966, 0.7423], ["O", 0.7885, 0.4965, 0.9456], ["Zr", 0.8548, 0.4128, 0.7977], ["O", 0.2809, 0.6668, 0.6759], ["Zr", 0.3194, 0.8033, 0.5556], ["O", 0.2982, 0.3197, 0.5112], ["O", 0.716, 0.2667, 0.8092], ["O", 0.1959, 0.7212, 0.51], ["Zr", 0.8594, 0.1311, 0.8467], ["O", 0.0521, 0.5249, 0.6711], ["O", 0.862, 0.3804, 0.4942], ["Sc", 0.8382, 0.8797, 0.9066], ["O", 0.6983, 0.8043, 0.8049], ["O", 0.8059, 0.5768, 0.6643], ["O", 0.4919, 0.8136, 0.8466], ["O", 0.7227, 0.7145, 0.8937], ["O", 0.5187, 0.4808, 0.8959], ["O", 0.7637, 0.2098, 0.8975], ["Zr", 0.217, 0.7993, 0.73], ["O", 0.1863, 0.8274, 0.8948], ["Zr", 0.5896, 0.3985, 0.8323], ["Zr", 0.8622, 0.5273, 0.5962], ["O", 0.0811, 0.0118, 0.6266], ["O", 0.9282, 0.1199, 0.5389], ["O", 0.9192, 0.1017, 0.7135], ["O", 0.9129, 0.5765, 0.8251], ["O", 0.3133, 0.9683, 0.9543], ["O", 0.9968, 0.026, 0.8039], ["O", 0.1369, 0.651, 0.9778], ["O", 0.1122, 0.9826, 0.7264], ["O", 0.9962, 0.4762, 0.9049], ["Zr", 0.156, 0.6298, 0.6295], ["O", 0.062, 0.9336, 0.5322], ["O", 0.2414, 0.1944, 0.7768], ["O", 0.0714, 0.7814, 0.6815], ["O", 0.7169, 0.5794, 0.5726], ["O", 0.4437, 0.7004, 0.5797], ["O", 0.9754, 0.5597, 0.5306], ["Zr", 0.511, 0.307, 0.6464], ["O", 0.9116, 0.4985, 0.7391], ["O", 0.9406, 0.2805, 0.9687], ["O", 0.6317, 0.6497, 0.4903], ["O", 0.4796, 0.0906, 0.7869], ["O", 0.6596, 0.0694, 0.7092], ["O", 0.2689, 0.3023, 0.8712], ["Sc", 0.018, 0.7438, 0.5423], ["Zr", 0.8657, 0.3452, 0.9172], ["Zr", 0.8598, 0.6036, 0.8879], ["O", 0.7701, 0.4452, 0.8622], ["Zr", 0.1039, 0.937, 0.8501], ["O", 0.5391, 0.889, 0.7589], ["Zr", 0.0702, 0.1384, 0.7562], ["Zr", 0.5432, 0.5519, 0.5839]]}, "definitions": "The barrier for holes is the channel's valence edge less the insulator's, and that for electrons is the insulator's conduction edge less the channel's. By our own rule, the glass's valence edge passes over one filled level for every 20 anions, which in oxides usually puts it 0.2 to 0.7 eV under the highest, and with nitrogen can put it further. Its conduction edge passes over up to as many empty levels that are spread over fewer than ten atoms.", "run_times": ["r²SCAN and HSE06 on the channel's crystal in our DFT code (8 atoms): 44 s on 16 vCPUs (Intel Xeon).", "melt, quench and vibrations of the glass with PET-MAD, 6 runs (87 atoms): 1,671 to 1,768 s each on 4 vCPUs (AMD EPYC).", "r²SCAN relaxation of the glass in our DFT code, 6 runs (87 atoms): 64 to 250 s each on 16 vCPUs (AMD EPYC, Intel Xeon).", "levels of the glass in our DFT code, once with HSE06 and twice with dielectric-dependent PBE0, 6 runs (87 atoms): 143 to 413 s each on 16 vCPUs (AMD EPYC).", "melt and quench of the insulator on the channel with PET-MAD, 10 runs (220 atoms): 572 to 1,287 s each on 16 vCPUs (AMD EPYC, Intel Xeon).", "r²SCAN relaxation of the stack in our DFT code, 10 runs (220 atoms): 162 to 373 s each on 16 vCPUs (AMD EPYC, Intel Xeon)."]}